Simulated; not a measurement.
{"formula": "Ni2RuRh2", "space_group": "P-3m1", "property": "Mössbauer parameters", "of": {"nucleus": "99Ru"}, "method": {"name": "r²SCAN", "program": "dft", "known_error": "In our tests its isomer shifts missed 11 measured ones by 0.06 mm/s on average, of a range of 1.9."}, "notes": ["The parameters are for atoms at rest. Velocities are for the γ ray of 89.4 keV. The coupling is eQVzz, for the excited level's tabulated quadrupole moment Q of +231 mb (Stone, IAEA, INDC(NDS)-0833, 2021).", "The hyperfine field rests on the calculated magnetic order, leaves out its orbital and dipolar parts, which can be as large, and isn't given as a value. In our tests on two oxides, with parallel spins, it was 0.9 and 2.9 times the measured one.", "The isomer shift is against Ru metal, from the density at the nucleus by a straight line that is fitted to the measured shifts of 11 sites. Four of those are complex ions, which we calculated in salts of our own choice. We haven't compared this nucleus's calculated couplings with measured ones.", "The gradients are those of the magnetic state, whose order, uneven filling of the orbitals or slight distortion can give a site a gradient or an asymmetry that the structure's symmetry forbids.", "The remaining notes are on the crystal's structure and ground state.", "r²SCAN can give a metal moments that are too large, or that the real one lacks, and can choose the wrong order."], "structure": {"cell": {"a": 2.638, "c": 10.491}, "sites": [["Ni", "2d", "1/3", "2/3", 0.4082], ["Ru", "1a", 0, 0, 0], ["Rh", "2d", "1/3", "2/3", 0.7927]], "relaxed_in": "r²SCAN", "starting_structure": "a calculated one from the Alexandria database"}, "values": {"sites": {"Ru": {"isomer_shift_mm_per_s": 0.02, "quadrupole_coupling_mm_per_s": 0.12, "Vzz_1e21_V_per_m2": 1.61, "asymmetry": 0, "Vzz_axis": "along c", "contact_hyperfine_field_T": null}}}, "ground_state": {"method": "r²SCAN", "program": "dft", "energy_above_hull_meV_per_atom": 98, "magnetic_order": "antiferromagnetic"}, "notes_on_the_results": {"notes": ["At Ru the calculation gives a contact hyperfine field of zero.", "By Löwdin's projections, Ru's d orbitals hold 7.18 electrons, and dxy + dx²−y² − (dxz + dyz)/2 − dz² is +0.04, with z along the axis of Vzz. These counts move charge from anions to cations, so they compare only between sites with like neighbours, and to about 0.03 electron. A positive imbalance makes Vzz more positive, but uneven p orbitals, which aren't counted, often outweigh it."]}, "run_times": {"this_property": ["r²SCAN single point with electric field gradients, 2 runs (10 atoms, spin-polarised): 23 s (1,521 k-points) and 47 s (3,844 k-points) on 16 vCPUs (AMD EPYC).", "r²SCAN single point (10 atoms, 900 k-points, spin-polarised): 36 s on 16 vCPUs (Intel Xeon).", "Together these used 28 vCPU-minutes."]}}